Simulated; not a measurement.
{"formula": "RbCoRhCl6", "space_group": "C2", "property": "magnetic ground state among collinear orders", "method": {"name": "r²SCAN+U+rVV10 (U = 2.3 eV on Co)", "program": "dft", "known_error": "On oxides and halides with a U in our tests, it told rightly whether a magnet has a net moment or is an antiferromagnet in 158 of 184, missed measured ordered moments by 0.3 μB on average, and gave an order to 10 of 11 that really have none. Its competing phases and elements may have used any of our builds. Put on one zero, their energies agreed within 0.13 meV per atom in nine of ten, but about one magnetic run in fifty ended in another state."}, "notes": ["The moments are spins alone, and a site's is that within a sphere whose radius is about 0.4 of its atom's shortest bond.", "A label such as Cl3 counts that element's sites, in the structure's order.", "The crystal's structure is within 0.1 Å of space group P312.", "In our tests on five chlorides and bromides, the gap in r²SCAN with a U was up to 1.5 eV too narrow.", "With a U, an order of the d orbitals can distort a crystal far more than it really does."], "caution": "Some of these results are doubtful; see the notes after them.", "values": {"magnetic_order": "ferromagnetic", "kind_of_order_is_decided_in_this_method": false, "net_moment_μB_per_formula_unit": 3.0, "magnetisation_T": 0.14, "site_moments_μB": {"Co": 2.67, "Cl3": 0.03, "Cl2": 0.03, "Cl1": 0.03}, "list_of_orders": [{"order": "spins opposed in all of the Co–Co pairs at 6.16 Å, half at 6.18 Å and none at 7.36 Å", "energy_meV_per_magnetic_atom": -0.1}, {"order": "spins opposed in all of the Co–Co pairs at 6.16 Å, half at 6.18 Å and all at 7.36 Å", "energy_meV_per_magnetic_atom": -0.1}, {"order": "spins opposed in none of the Co–Co pairs at 6.16 Å, all at 6.18 Å and none at 7.36 Å", "energy_meV_per_magnetic_atom": -0.1}, {"order": "spins opposed in none of the Co–Co pairs at 6.16 Å, all at 6.18 Å and all at 7.36 Å", "energy_meV_per_magnetic_atom": -0.1}, {"order": "parallel spins", "energy_meV_per_magnetic_atom": 0}]}, "structure": {"cell": {"a": 6.155, "b": 10.726, "c": 7.357, "beta": 90.02}, "sites": [["Rb", "2a", 0, 0, 0], ["Co", "2b", 0, 0.6672, 0.5], ["Rh", "2b", 0, 0.3341, 0.5], ["Cl", "4c", 0.1348, 0.4947, 0.6847], ["Cl", "4c", 0.1705, 0.184, 0.6838], ["Cl", "4c", 0.1877, 0.8233, 0.6823]], "relaxed_in": "r²SCAN+U+rVV10 (U = 2.3 eV on Co)", "starting_structure": "a calculated one from the Alexandria database"}, "ground_state": {"method": "r²SCAN+U+rVV10", "program": "dft", "energy_above_hull_meV_per_atom": 37}, "notes_on_the_results": {"notes": ["By their coarse meshes of k-points, the list's energies can be several meV off.", "The lowest orders that were compared lie within 1 meV per magnetic atom of each other, so in this method the crystal would order only below about 10 K, if at all, unless other pairs of spins couple more strongly.", "The crystal's relaxation began in space group P312 with 9 atoms in the primitive cell, and didn't keep that symmetry.", "The magnetic order is undecided, since the lowest states are too close to rank with confidence. One of them has opposed spins and no net moment, and the values are for another.", "No state is clearly lower than this one, of those found from seven collinear starts. The list's distances and energies, per Co, are from rougher runs with fewer k-points, on the structure relaxed from parallel spins. With the full k-points, and relaxed only where that promised a gain, the best other state lies 0.1 meV per Co lower. That is so slight that parallel spins are shown by convention. The list leaves out further states, from 0.0 up.", "The electrons with a U may settle in several states, and this is the lowest that a search found in this cell. The orbitals with a U have less symmetry than the starting structure, and the atoms were free to follow. A run that starts from free atoms' orbitals, with high parallel spins, ends instead in a metal. That lies 100 meV per atom above the lowest state that a search of the orbitals finds, with both on a starting guess that a learned potential had relaxed and DFT hadn't."]}}